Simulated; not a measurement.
{"formula": "C10H10Cl2N2", "space_group": "C2/c", "property": "Bader charges", "method": {"name": "r²SCAN+rVV10, with Bader's analysis of the density", "program": "our DFT code", "known_error": "In our tests on over 100 crystals, our DFT code's and VASP's mean charges of an element differed by 0.01 e in the median, and by about 0.3 e at most, in perchlorates, where our DFT code's match a calculation with all the electrons."}, "notes": ["Sites are numbered by element in the order of the structure's list, and are given only where an element's atoms differ by 0.05 e or more.", "A Bader charge is not an oxidation state: in a salt it's usually smaller, and in an alloy it also counts how the atoms share the space.", "Our own script averages the atoms' charges, and gives any maximum of the density on a bond between two like atoms of a non-metal or metalloid to those atoms.", "The remaining notes are on the crystal's structure and ground state.", "In a crystal of molecules, the gap in r²SCAN+rVV10 was typically 35 to 45% narrower than by G₀W₀ in our tests."], "values": {"mean_charges_e": {"C": 0.2, "H": 0.23, "N": -1.36, "Cl": -0.79}, "charges_of_unlike_sites_e": {"C1": -0.02, "C2": 0.0, "C3": 0.52, "C4": 0.01, "C5": 0.48, "C6": 0.0, "H1": 0.52, "H2": 0.53, "H3": 0.15, "H4": 0.14, "H5": 0.19, "H6": 0.14}, "mean_basin_volumes_Å3": {"C": 10.2, "H": 4.7, "N": 12.7, "Cl": 32.8}}, "structure": {"cell": {"a": 12.609, "b": 12.094, "c": 6.89, "beta": 113.16}, "sites": [["C", "4e", 0, 0.0773, 0.25], ["C", "4e", 0, 0.1992, 0.25], ["C", "8f", 0.0875, 0.3719, 0.228], ["C", "8f", 0.0904, 0.2581, 0.2288], ["C", "8f", 0.1008, 0.0961, 0.802], ["C", "8f", 0.1031, 0.0178, 0.3037], ["H", "4e", 0, 0.5105, 0.25], ["H", "4e", 0, 0.765, 0.25], ["H", "8f", 0.1522, 0.4244, 0.2093], ["H", "8f", 0.1626, 0.2174, 0.2102], ["H", "8f", 0.1764, 0.1482, 0.8457], ["H", "8f", 0.1858, 0.0588, 0.3466], ["N", "4e", 0, 0.4249, 0.25], ["N", "4e", 0, 0.8508, 0.25], ["Cl", "8f", 0.1524, 0.3625, 0.7772]], "relaxed_in": "r²SCAN+rVV10", "starting_structure": "a measured one from the Crystallography Open Database"}, "ground_state": {"method": "r²SCAN+rVV10", "program": "our DFT code", "energy_above_hull_meV_per_atom": 222, "magnetic_order": "none"}, "run_times": {"this_property": ["Our DFT code, r²SCAN+rVV10 single point with Bader charges (48 atoms, 90 k-points): 19 s on 16 vCPUs (Intel Xeon)."]}}